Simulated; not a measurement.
{"formula": "Na2NiF5", "space_group": "C2/c", "property": "Bader charges", "method": {"name": "r²SCAN+U (U = 2.4 eV on Ni), with Bader's analysis of the density", "program": "our DFT code", "known_error": "In our tests on over 100 crystals, our DFT code's and VASP's mean charges of an element differed by 0.01 e in the median, and by about 0.3 e at most, in perchlorates, where our DFT code's match a calculation with all the electrons."}, "notes": ["Sites are numbered by element in the order of the structure's list, and are given only where an element's atoms differ by 0.05 e or more.", "A Bader charge is not an oxidation state: in a salt it's usually smaller, and in an alloy it also counts how the atoms share the space.", "Our own script averages the atoms' charges, and gives any maximum of the density on a bond between two like atoms of a non-metal or metalloid to those atoms.", "The remaining notes are on the crystal's structure and ground state.", "In our tests on five chlorides and bromides, the gap in r²SCAN with a U was up to 1.5 eV too narrow. We have tested no fluoride, whose gap may be several eV too narrow.", "r²SCAN+U can choose the wrong magnetic order, or give one to a crystal that really has none."], "structure": {"cell": {"a": 11.472, "b": 5.203, "c": 7.484, "beta": 115.88}, "sites": [["Na", "8f", 0.1391, 0.4914, 0.2717], ["Ni", "4a", 0, 0, 0], ["F", "4e", 0, 0.157, 0.25], ["F", "8f", 0.0724, 0.2961, 0.9692], ["F", "8f", 0.1592, 0.1367, 0.6376]], "relaxed_in": "r²SCAN+U (U = 2.4 eV on Ni)", "starting_structure": "a calculated one from the Alexandria database"}, "values": {"mean_charges_e": {"Na": 0.91, "Ni": 1.75, "F": -0.71}, "charges_of_unlike_sites_e": {"F1": -0.76, "F2": -0.7, "F3": -0.7}, "mean_basin_volumes_Å3": {"Na": 8.4, "Ni": 7.1, "F": 15.1}}, "ground_state": {"method": "r²SCAN+U", "program": "our DFT code", "energy_above_hull_meV_per_atom": 9, "magnetic_order": "antiferromagnetic"}, "notes_on_the_results": {"notes": ["The remaining notes are on the crystal's structure and ground state.", "The crystal lies 9 meV per atom above another structure of this formula, one built by analogy with a form of Na₂MnF₅, in space group P2_1/c."]}, "run_times": {"this_property": ["Our DFT code, r²SCAN+U single point with Bader charges (16 atoms, 200 k-points, spin-polarised): 40 s on 16 vCPUs (AMD EPYC)."]}}